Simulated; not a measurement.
{"step": "cyclo[CH2CH2CH2CH2CH2CH2]* → cyclo[CH2CH2CH2CH2CH2CH]* + H*", "face": "Ru(10-11)", "about": "Part of a network of reactions for the thermal atomic layer deposition of Ru on itself. The slab was cut from the crystal at rev-vdW-DF2's lattice (a = 2.711, c = 4.276 Å), and is 6.5 Å thick, with its lowest 50% of atoms held. In rev-vdW-DF2 its surface energy is 10% above that of the lowest face that was tried, (0001). In rev-vdW-DF2's tests of this slab with Cl, CO and an adatom, a finer k-mesh than the energies' moved an energy of adsorption by up to 0.02 eV (1.0%), a wider cell (where the site was the same) by 0.008 eV (0.4%), and more held layers by 0.09 eV (4.8%), where the percentages are of those energies' mean size.", "method": "Plane-wave PAW DFT in our DFT code. rev-vdW-DF2 made the structures and vibrations, from starts that learned potentials proposed, and r²SCAN+rVV10, optB88-vdW and RPBE are single points on those structures. optB88-vdW is close kin to rev-vdW-DF2, so their agreement shows little, and RPBE has no dispersion, so it binds large fragments too weakly. A star marks what is adsorbed. Each fragment is alone in its cell on a clean face, where a film that grows is crowded and rough. Energies are electronic, with no zero-point energy unless they say so. The slab is Ru56, with its lowest 28 atoms held, in a cell of 0.93 nm² by 25 Å, with a dipole correction. Its k-mesh is 2×2 shifted for structures and 3×3 for energies, which are extrapolated from a Gaussian smearing of 0.2 eV. Each energy had a search for lower electronic states. rev-vdW-DF2's also tested for a magnet, and the other methods have spin only where it found one. Wavenumbers are with the slab held still, so by the reduced mass the stretch of a bond to one of its atoms is too low, by up to about half where that atom is much the lighter. Reactants and products are each at their lowest found, and apart, from runs that aren't among those timed here. Free molecules and solids were relaxed in rev-vdW-DF2 too, in cells and meshes of their own, and each method has one cutoff for them and the slab. Atoms count as bonded within 1.22 times the sum of their covalent radii plus 0.1 Å, and hollows of different stacking aren't told apart.", "search": "The learned potential PET-MAD began 18 scans and 40 guesses with the bonds half made, and refined the lowest, which it also tried at 24 other places. Another learned potential climbed from 32 copies of the lowest tops. DFT tried 3 of the lowest paths, and a lower one may exist. Moves between sites and conformers are taken to be faster than the step. One calculator jumped between all these structures, which is the likely cause of any warning on its trajectory's energy.", "known_errors": ["Against 15 barriers of small molecules on Ru, Rh, Ir and NiAl, derived from measurements (three are those of functionals that match molecular beams, one of them RPBE), the mean absolute error was 0.41 eV (46% of the mean size) in rev-vdW-DF2, 0.50 (55%) in r²SCAN+rVV10, 0.35 (39%) in optB88-vdW and 0.16 (18%) in RPBE. On average rev-vdW-DF2 put the 7 from the gas 0.56 eV (77%) too low, the 5 splittings on the surface 0.29 eV (31%) too low and the 3 recombinations 0.28 eV (22%) too high. In rev-vdW-DF2, 29 differences between them of over 0.2 eV (0.87 on average) were 58% off, and 86% had the right sign. So rev-vdW-DF2 missed our pass mark (0.2 eV and 25%, with differences under 50% off and 85% right in sign). RPBE met it. Trends between faces are barely tested. No measured case had a halogen, a precursor or a large ligand, or was on Mo or a silicide.", "A random 162 steps were searched again on PET-MAD alone, about three times as hard and from another seed. In rev-vdW-DF2 its top was over 0.1 eV lower (about 14% of a typical barrier) in 24, and that much higher in 11. Only 10 of the lower ones were converged saddles that lead to the products, and those were at most 0.5 eV lower.", "As a test of the program alone, VASP made r²SCAN+rVV10 single points on the same structures for 1099 steps of smaller fragments without spin. Its barriers differed from our DFT code's by a mean 0.004 eV (0.6% of their mean size), and by at most 0.03."], "outcome": "The top is a saddle that was converged on DFT's forces, with a negative curvature along its mode. DFT relaxations from its two sides gave the structures before and after it. Those could stop at 0.05 eV/Å, so either may be a shelf and no true minimum.", "top_above_the_reactants_eV": {"rev-vdW-DF2": 0.56, "r²SCAN+rVV10": 0.56, "optB88-vdW": 0.65, "RPBE": 0.79, "range": "0.23 eV, 36% of their mean size (0.09 eV without RPBE)"}, "top_above_the_free_molecule_eV": {"rev-vdW-DF2": -0.17, "r²SCAN+rVV10": -0.34, "optB88-vdW": -0.18, "RPBE": 1.07, "range": "1.41 eV, 320% of their mean size (0.17 eV without RPBE)", "signs": "differ, but only by RPBE's"}, "reaction_energy_eV": {"rev-vdW-DF2": -0.34, "r²SCAN+rVV10": -0.53, "optB88-vdW": -0.14, "RPBE": 0.28, "range": "0.81 eV, 251% of their mean size (0.39 eV without RPBE)", "signs": "differ, but only by RPBE's"}, "rates": {"about": "By transition-state theory, at kT/h over the highest in free energy of the top and the two sides, with no tunnelling, diffusion or count of equivalent paths. Where two fragments meet, a constant is per site, and is to be multiplied by both coverages. The adsorbate's atoms vibrate harmonically on a rigid slab, with imaginary modes and those under 50 cm⁻¹ raised to that, which understates the entropy of what is loosely bound.", "°C": [200, 300, 400], "forward": {"rev-vdW-DF2_zero_point_change_to_the_top_eV": -0.14, "rev-vdW-DF2_prefactor_over_the_top_at_300_°C_per_s": "2.6e+12", "log10_rate_constant_per_s": {"rev-vdW-DF2": [7.9, 8.7, 9.3], "r²SCAN+rVV10": [7.9, 8.7, 9.3], "optB88-vdW": [6.9, 7.9, 8.6], "RPBE": [5.4, 6.6, 7.6], "range": [2.5, 2.1, 1.7], "range_without_RPBE": [1.0, 0.8, 0.7]}}, "backward": {"rev-vdW-DF2_zero_point_change_to_the_top_eV": 0.04, "rev-vdW-DF2_prefactor_over_the_top_at_300_°C_per_s": "4.1e+13", "log10_rate_constant_per_s": {"rev-vdW-DF2": [3.6, 5.4, 6.6], "r²SCAN+rVV10": [1.5, 3.7, 5.2], "optB88-vdW": [4.7, 6.3, 7.5], "RPBE": [7.6, 8.7, 9.5], "range": [6.1, 5.0, 4.3], "range_without_RPBE": [3.2, 2.6, 2.3]}}, "from_the_gas": {"about": "Of an ideal gas that is trapped at every collision, and then either leaves or takes this step, on 15 sites a nm².", "collisions_per_site_and_s_at_10_Pa": [8800.0, 8000.0, 7400.0], "log10_chance_per_collision": {"rev-vdW-DF2": [-0.2, -0.4, -0.7], "r²SCAN+rVV10": [0.0, 0.0, -0.1], "optB88-vdW": [-0.2, -0.4, -0.6], "RPBE": [-13.0, -11.2, -9.9], "range": [13.0, 11.2, 9.8], "range_without_RPBE": [0.2, 0.4, 0.6]}}}, "in_rev-vdW-DF2": {"apart": {"cyclo[CH2CH2CH2CH2CH2CH2]*": "no bond to the slab", "cyclo[CH2CH2CH2CH2CH2CH]*": "C to 2 Ru; H to 1 Ru (×2)", "H*": "H to 3 Ru"}, "along_the_path": {"before": {"eV_against_the_top_on_the_structures_mesh": -0.48, "parting_C4–H5_Å": 1.14, "bonded": "H to 1 Ru"}, "top": {"eV_against_the_top_on_the_structures_mesh": 0.0, "parting_C4–H5_Å": 1.61, "bonded": "C to 1 Ru; H to 1 Ru"}, "after": {"eV_against_the_top_on_the_structures_mesh": -0.71, "parting_C4–H5_Å": 2.9, "bonded": "H to 1 Ru (×2); C to 2 Ru; H to 2 Ru"}}, "at_the_top": {"bonds_to_the_slab_Å": {"C4–Ru(s)": [2.29], "H5–Ru(s)": [1.71]}, "own_bonds_Å": {"C1–C4": 1.52, "C4–C7": 1.52, "C7–C10": 1.53, "C10–C13": 1.53, "C1–C16": 1.53, "C13–C16": 1.53}, "bader_charge_e": -0.13, "bader_charges_e": {"C1": 0.04, "C4": -0.14, "C7": 0.04, "C10": 0.03, "C13": 0.05, "C16": 0.03}, "work_function_eV": {"clean": 5.2, "with_it": 4.4}, "d_band_centre_of_the_bonded_atoms_when_clean_eV": -1.37, "largest_move_of_a_slab_atom_Å": 0.1, "wavenumbers_cm-1": "804i 29 51 67 107 137 189 270 300 391 426 452 588 596 750 779 811 840 853 889 900 1000 1015 1023 1059 1075 1085 1113 1202 1233 1239 1257 1289 1308 1313 1328 1329 1381 1390 1417 1423 1438 1704 2781 2809 2839 2841 2879 2880 2890 2911 2962 2966 2967", "structure_Å": "C1 0.00 0.00 3.05; H2 -0.57 -0.10 3.99; H3 -0.29 -0.88 2.43; C4 -0.44 1.29 2.37; H5 0.67 1.29 1.21; H6 -1.55 1.32 2.28; C7 0.06 2.54 3.08; H8 -0.19 3.45 2.49; H9 -0.51 2.64 4.03; C10 1.55 2.50 3.39; H11 1.85 3.39 3.96; H12 2.11 2.55 2.43; C13 1.94 1.21 4.13; H14 3.03 1.19 4.28; H15 1.48 1.21 5.13; C16 1.50 -0.03 3.36; H17 1.75 -0.95 3.91; H18 2.06 -0.09 2.40; Ru(s) -0.61 1.31 0.10"}}, "notes": ["In RPBE the reactant lies above the free molecule at this structure, so that method's rates here mean little.", "No barrier was sought between the gas and its adsorbed state."], "run_times": ["a search for a fragment's poses with the learned potential PET-MAD (74 atoms): 408 s on 16 vCPUs (AMD EPYC).", "a search for a step's saddles with the learned potential PET-MAD (74 atoms): 1,173 s on 16 vCPUs (AMD EPYC).", "rev-vdW-DF2 search for a saddle and its ends in our DFT code, with the learned potential PET-MAD choosing the steps (74 atoms): 1,185 s on 16 vCPUs (Intel Xeon).", "rev-vdW-DF2 relaxation of a slab in our DFT code (56 atoms): 27 s on 16 vCPUs (AMD EPYC).", "rev-vdW-DF2 single point on a slab in our DFT code, with a search for lower electronic states, 3 runs (56 to 74 atoms): 19 to 386 s each on 16 vCPUs (AMD EPYC).", "r²SCAN+rVV10 single point on a slab in our DFT code, with a search for lower electronic states, 2 runs (56 to 74 atoms): 107 to 177 s each on 16 vCPUs (AMD EPYC).", "optB88-vdW single point on a slab in our DFT code, with a search for lower electronic states, 2 runs (56 to 74 atoms): 68 to 85 s each on 16 vCPUs (AMD EPYC, Intel Xeon).", "RPBE single point on a slab in our DFT code, with a search for lower electronic states, 2 runs (56 to 74 atoms): 29 to 45 s each on 16 vCPUs (AMD EPYC).", "searches for saddles and their ends with a learned potential, and not DFT (74 atoms): 18 s on one shared H100.", "rev-vdW-DF2 force constants of an adsorbate by finite differences in our DFT code, 3 runs (74 atoms): 384 to 2,034 s each on 16 vCPUs (AMD EPYC, Intel Xeon)."]}